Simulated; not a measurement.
{"formula": "Ba3BiO6", "space_group": "P2_1/c", "property": "Bader charges", "method": {"name": "r²SCAN, with Bader's analysis of the density", "program": "our DFT code", "known_error": "In our tests on over 100 crystals, our DFT code's and VASP's mean charges of an element differed by 0.01 e in the median, and by about 0.3 e at most, in perchlorates, where our DFT code's match a calculation with all the electrons."}, "notes": ["Sites are numbered by element in the order of the structure's list, and are given only where an element's atoms differ by 0.05 e or more.", "A Bader charge is not an oxidation state: in a salt it's usually smaller, and in an alloy it also counts how the atoms share the space.", "Our own script averages the atoms' charges, and gives any maximum of the density on a bond between two like atoms of a non-metal or metalloid to those atoms.", "Electrons between the atoms, as in an electride, count as an atom's unless the density has a maximum there.", "The values leave out spin–orbit coupling.", "The remaining notes are on the crystal's structure and ground state.", "Without a U, r²SCAN can turn an insulating oxide or halide with moments into a metal.", "r²SCAN can give a metal moments that are too large, or that the real one lacks, and can choose the wrong order."], "caution": "The crystal's structure or ground state is in some doubt; see the notes after the results.", "structure": {"cell": {"a": 6.299, "b": 6.513, "c": 10.95, "beta": 125.03}, "sites": [["Ba", "2a", 0, 0, 0], ["Ba", "4e", 0.2613, 0.044, 0.7459], ["Bi", "2d", 0.5, 0, 0.5], ["O", "4e", 0.1753, 0.053, 0.2792], ["O", "4e", 0.2745, 0.6803, 0.0434], ["O", "4e", 0.3908, 0.2374, 0.0664]], "relaxed_in": "r²SCAN", "starting_structure": "a calculated one from the Alexandria database"}, "values": {"mean_charges_e": {"Ba": 1.59, "Bi": 2.57, "O": -1.22}, "charges_of_unlike_sites_e": {"O1": -1.21, "O2": -1.26, "O3": -1.2}, "mean_basin_volumes_Å3": {"Ba": 24.4, "Bi": 12.6, "O": 16.3}}, "ground_state": {"method": "r²SCAN", "program": "our DFT code", "energy_above_hull_meV_per_atom": 70, "magnetic_order": "ferromagnetic", "kind_of_order_is_decided_in_this_method": false}, "notes_on_the_results": {"notes": ["The remaining notes are on the crystal's structure and ground state.", "The magnetic order is undecided, since the lowest states are too close to rank with confidence."]}, "run_times": {"this_property": ["Our DFT code, r²SCAN single point with Bader charges (20 atoms, 240 k-points, spin-polarised): 50 s on 16 vCPUs (AMD EPYC)."]}}